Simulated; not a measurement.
{"formula": "Sr2FeNbO6", "space_group": "P2_1/c", "property": "band gap", "method": {"name": "HSE06, without phonons or spin–orbit coupling", "program": "dft", "known_error": "In our tests on 44 magnetic insulators of 3d metals, HSE06 missed the measured gap, mostly an edge of absorption, by 0.7 eV on average, and was usually too wide."}, "notes": ["Whether the gap is direct is judged in the zone of the magnetic cell, which is twice as large as the crystal's primitive cell and folds its bands.", "Excitations within a partly filled d shell can absorb light far below this gap.", "The remaining notes are on the crystal's structure and ground state.", "r²SCAN+U can choose the wrong magnetic order, or give one to a crystal that really has none."], "structure": {"cell": {"a": 5.634, "b": 5.613, "c": 9.724, "beta": 125.41}, "sites": [["Sr", "4e", 0.2472, 0.0097, 0.7496], ["Fe", "2a", 0, 0, 0], ["Nb", "2d", 0.5, 0, 0.5], ["O", "4e", 0.2125, 0.2333, 0.4745], ["O", "4e", 0.2414, 0.7373, 0.4743], ["O", "4e", 0.3016, 0.0037, 0.2523]], "relaxed_in": "r²SCAN+U (U = 2.5 eV on Fe)", "starting_structure": "a calculated one from the Alexandria database"}, "values": {"band_gap_eV": 3.51, "gap_type": "indirect, but nearly direct", "least_direct_gap_eV": 3.54, "sizes_of_the_largest_moments_within_atomic_spheres_μB": {"Fe": 4.06}}, "measured": ["Measured on Sr2FeNbO6 (cubic double perovskite, Fm-3m): band gap 2.06 eV."], "ground_state": {"method": "r²SCAN+U", "program": "dft", "energy_above_hull_meV_per_atom": 0, "band_gap_eV": 2.58, "magnetic_order": "antiferromagnetic"}, "run_times": {"this_property": ["HSE06 single point with band energies (40 atoms, 18 k-points, bands at 5 k-points, spin-polarised): 13 min on 32 vCPUs (AMD EPYC)."]}}